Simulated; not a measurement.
{"formula": "CaSnO3", "space_group": "Pnma", "property": "point defect", "of": {"defect": "interstitial Sn"}, "method": {"name": "HSE06 supercell at one k-point, with the atoms held where r²SCAN left them after a search in PBEsol, and corrected for its size", "program": "VASP 6.6.1, with our DFT code for the band gap and the permittivities, and pydefect 0.10.1 for the correction", "known_error": "This sort of defect wasn't checked systematically, but donors' levels deeper than 0.1 eV were 0.3 eV from measured ones on average, and anion vacancies' 0.5 eV."}, "notes": ["Charges from +4 to 0 were calculated, in a supercell of 80 atoms whose images lie 11.0 Å apart. There, at one mean-value k-point, away from Γ, VASP relaxed 19 defect structures with PBEsol, and then, with r²SCAN, the best at each charge that the defect held. A relaxation stops, often at its first step in the second functional, once it is predicted to gain under 4 meV more in the first or 8 meV in the second, and that gain is counted. One that runs out of steps may have up to 50 meV left. The size correction (after Kumagai and Oba) uses a static permittivity of 14 to 21 by axis.", "Only its likeliest places were calculated, so a lower one may have been missed. Only the nearest neighbours are listed, so longer bonds may be left out.", "The remaining notes are on the crystal's structure and ground state.", "The gap in r²SCAN is typically 20 to 30% too narrow, by our tests."], "caution": "Some of these results are doubtful; see the notes after them.", "values": {"host_band_gap_eV": 4.19, "stable_charges": [4, 2, 1, 0], "further_charges_may_be_stable": true, "transition_levels": [{"charges": "+4/+2", "above_valence_band_eV": 2.34, "below_conduction_band_eV": 1.85}, {"charges": "+2/+1", "above_valence_band_eV": 4.1, "below_conduction_band_eV": 0.09, "kind": "shallow donor"}, {"charges": "+1/0", "above_valence_band_eV": 4.16, "below_conduction_band_eV": 0.02, "kind": "shallow donor"}]}, "structure": {"cell": {"a": 5.684, "b": 7.894, "c": 5.513}, "sites": [["Ca", "4c", 0.0533, 0.25, 0.4859], ["Sn", "4a", 0, 0, 0], ["O", "4c", 0.4614, 0.25, 0.6036], ["O", "8d", 0.2013, 0.5543, 0.6979]], "relaxed_in": "r²SCAN", "starting_structure": "a measured one from the Crystallography Open Database"}, "ground_state": {"method": "r²SCAN", "program": "our DFT code", "energy_above_hull_meV_per_atom": 0, "magnetic_order": "none"}, "notes_on_the_results": {"notes": ["VASP then ran HSE06 on five of the defect's structures and on the perfect cell, with the atoms held. Those are the states that were stable in r²SCAN or might become so, and the hybrid hasn't tested any other charge. The valence-band top is the perfect cell's highest level, moved by r²SCAN's step from its k-point to the true top, and the gap of 4.2 eV is HSE06's by our DFT code. These values leave out spin–orbit coupling, which hardly changes the ground state's gap.", "As the Fermi level rises through the gap, the defect's charge goes from +4 to +2, then +1, then 0. (+4/+2) lies 2.34 eV above the valence-band top and 1.85 eV below the conduction-band bottom. It takes more than one electron at once (negative U), and there the charge +3 lies 0.40 eV higher. (+2/+1) is shallow: no deeper state of its electron was found, and a hydrogen-like model with a calculated band mass of 0.41 free-electron masses binds it by roughly 0.089 eV. (+1/0) is shallow: no deeper state of its electron was found, and a hydrogen-like model with a calculated band mass of 0.41 free-electron masses binds it by roughly 0.022 eV. No negative state was found to be stable in the gap.", "Counting from the valence-band top, the study from r²SCAN's energies, in the same gap, has (+4/+2) at 2.33 eV; (+2/+1) shallow, about 0.089 eV from the conduction-band bottom by a hydrogen-like model; (+1/0) shallow, about 0.022 eV from the conduction-band bottom by a hydrogen-like model.", "At a charge of +2, it has 3 O at 2.09 to 2.13 Å and 1 Ca at 2.53 Å, and one Ca atom has moved 1.6 Å away from it. At a charge of +4, it has 6 O at 1.96 to 2.21 Å, and one Ca atom has moved 0.8 Å away from it.", "In HSE06 some of the charge is in a band at a charge of +1, so that state is left out.", "No run was made at a negative charge, since the search stops where PBEsol shows no level of the defect's own for more electrons, so such a state isn't ruled out. No search was made for a distortion that traps its electron on the host's atoms, and one so light is taken to stay free.", "These further numbers aren't settled. A state at a charge of +1 isn't counted, since some of the charge is in a band. If it is counted, then by HSE06's own states, at +4, +3, +2, +1 and 0, (+2/+1) lies 0.22 eV inside the conduction band. The energy of so spread an electron depends on the cell. At its one k-point, the perfect crystal's lowest empty level lies 0.69 eV above the conduction-band bottom, and the electron gains up to 0.13 eV by exchange with itself.", "A shallow level's depth isn't the hybrid's own, since the model takes its mass and permittivity from the study in r²SCAN. HSE06 often makes so wide a gap too narrow, by a few tenths of an eV or, in the widest, by over 2 eV, so levels may lie further from one edge or both than is given, and one just inside the true gap may be missed."]}, "run_times": {"this_property": ["Our DFT code, r²SCAN single point (20 atoms, 36 k-points): 11 s on 4 vCPUs (AMD EPYC).", "Our DFT code, HSE06 single point with band energies (20 atoms, 24 k-points, bands at 3 k-points): 56 s on 16 vCPUs (AMD EPYC).", "Our DFT code, r²SCAN single point with band energies (20 atoms, 90 k-points, bands at 4 k-points): 15 s on 4 vCPUs (AMD EPYC).", "Our DFT code, r²SCAN DFPT Γ-point phonons, permittivity and Born charges with their ground state (20 atoms, 36 k-points, further k-points of its own for the field's response): 36 s on 16 vCPUs (AMD EPYC).", "pydefect, finite-size charge corrections, 21 runs: 2 to 3 s each on 4 vCPUs (AMD EPYC), summing to 45 s.", "Its runs, timed or not, include those on the perfect crystal, and the semilocal search for the defect's structures."]}}